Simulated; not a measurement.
{"formula": "C11H9CuN2O6P", "space_group": "P-1", "property": "band gap and magnetic moments under pressure", "method": {"name": "r²SCAN+rVV10, from cells of slightly less and more volume with the shape and atoms relaxed, at 0 K", "program": "dft", "known_error": "In our tests of r²SCAN on nine mostly stiff crystals without moments, the gap's dE/d ln V was on average 1.0 eV from the measured one and its dE/dP 7 meV per GPa, though a soft crystal's error per GPa can be many times that, and those tests say nothing of a magnet's slopes."}, "notes": ["The remaining notes are on the crystal's structure and ground state.", "r²SCAN binds monovalent Cu in oxides too weakly against divalent Cu and the metal, by about 0.1 eV for each Cu atom in our test against measurement. So it makes Cu₂O unstable against CuO and Cu, though the real one is stable.", "Without a U, the gap in r²SCAN+rVV10 of a compound with moments on an open d shell can be several times too narrow.", "r²SCAN+rVV10 can choose the wrong magnetic order, or give one to a crystal that really has none."], "caution": "The crystal's structure or ground state is in some doubt; see the notes after the results.", "values": {"gap_slope_with_pressure_meV_per_GPa": null, "gap_slope_with_log_volume_eV": null, "least_direct_gap_slope_with_log_volume_eV": null, "log_moment_slope_with_log_volume": null, "hydrostatic_bulk_modulus_GPa": null}, "structure": {"cell": {"a": 8.157, "b": 8.626, "c": 9.327, "alpha": 102.76, "beta": 104.67, "gamma": 105.66}, "sites": [["N", "2i", 0.061, 0.4647, 0.2823], ["N", "2i", 0.2717, 0.3644, 0.4666], ["H", "2i", 0.002, 0.8981, 0.3667], ["H", "2i", 0.1154, 0.5989, 0.9388], ["H", "2i", 0.159, 0.3158, 0.8942], ["H", "2i", 0.2552, 0.0305, 0.8768], ["H", "2i", 0.3725, 0.1729, 0.4858], ["H", "2i", 0.3668, 0.7296, 0.7457], ["H", "2i", 0.452, 0.932, 0.2147], ["H", "2i", 0.437, 0.6804, 0.234], ["H", "2i", 0.4442, 0.393, 0.1052], ["Cu", "2i", 0.1072, 0.2481, 0.2497], ["C", "2i", 0.0178, 0.7751, 0.3434], ["C", "2i", 0.0477, 0.4991, 0.8284], ["C", "2i", 0.0729, 0.344, 0.802], ["C", "2i", 0.1332, 0.7385, 0.4588], ["C", "2i", 0.1527, 0.5797, 0.4253], ["C", "2i", 0.2362, 0.8794, 0.6098], ["C", "2i", 0.2678, 0.5193, 0.533], ["C", "2i", 0.3742, 0.2955, 0.5484], ["C", "2i", 0.3687, 0.6071, 0.6888], ["C", "2i", 0.48, 0.3785, 0.7037], ["C", "2i", 0.4761, 0.5361, 0.7741], ["P", "2i", 0.2119, 0.9633, 0.0768], ["O", "2i", 0.0345, 0.8311, 0.9676], ["O", "2i", 0.1488, 0.912, 0.6998], ["O", "2i", 0.2074, 0.0703, 0.2273], ["O", "2i", 0.2975, 0.0868, 0.9924], ["O", "2i", 0.3408, 0.8619, 0.1208], ["O", "2i", 0.3974, 0.9556, 0.6298]], "relaxed_in": "r²SCAN+rVV10", "starting_structure": "a measured one from the Crystallography Open Database"}, "ground_state": {"method": "r²SCAN+rVV10", "program": "dft", "energy_above_hull_meV_per_atom": 196, "band_gap_eV": 1.91, "magnetic_order": "ferromagnetic", "kind_of_order_is_decided_in_this_method": false}, "notes_on_the_results": {"notes": ["Under pressure the structure rearranges, with atoms moving by up to 0.14 Å, so the numbers that follow may be far off, and don't count as results. With 2% less and more volume (steps of 0.02 in ln V), and the shape and atoms relaxed, in the same magnetic order, the pressure changes by +0.27 and −0.28 GPa, which is a bulk modulus of 13.8 GPa. Each 1% of volume changes a by 0.09%, b by −0.15% and c by 1.25%, and the angles too. The r²SCAN+rVV10 gap changes by +2 meV when squeezed and by −2 meV when stretched, so dE/d ln V is −0.10 eV and dE/dP is 7.4 meV per GPa. The least direct gap changes by −18 meV when squeezed and by +17 meV when stretched, so its dE/d ln V is 0.86 eV and its dE/dP is −62.5 meV per GPa. The moments are too weak for a slope, at 0.040 μB per atom. From the squeezed cell to the stretched one, the integral of the spin density's size is 0.040, 0.040 and 0.040 μB per atom.", "The remaining notes are on the crystal's structure and ground state.", "Its volume ends 5% smaller than in the measured structure from which it began. The calculation leaves out thermal and zero-point expansion.", "The magnetic order is undecided, since the lowest states are too close to rank with confidence.", "The gap depends on the order: in r²SCAN+rVV10 and on the same k-points, another state, with opposed spins and no net moment, has a gap that is 0.07 eV wider."]}, "run_times": {"this_property": ["r²SCAN+rVV10 relaxation in a fixed cell, 11 runs (60 atoms, 80 k-points, spin-polarised): from 83 s (6 steps) to 7.3 min (8 steps) on 16 vCPUs, summing to 40 min.", "r²SCAN+rVV10 single point with band energies, 3 runs (60 atoms, 80 k-points, spin-polarised): from 91 s (bands at 62 k-points) to 1.8 min (bands at 65 k-points) on 16 vCPUs (Intel Xeon), summing to 5.1 min.", "Together these used 12 vCPU-hours."]}}